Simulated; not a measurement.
{"formula": "Sc2Co21B6", "space_group": "Fm-3m", "property": "relaxed structure and formation energy", "method": {"name": "r²SCAN", "program": "dft", "known_error": "On magnetic metals in our tests, it missed measured formation enthalpies by 0.08 eV per atom and volumes by 2% on average. Its competing phases and elements may have used one too. Put on one zero, their energies agreed within 0.13 meV per atom in nine of ten, but about one magnetic run in fifty ended in another state."}, "notes": ["A learned potential took the relaxation's first steps, and DFT finished it. No distortion of lower symmetry was looked for, except any that an order of spins or orbitals brings, so the crystal may be unstable against one.", "The hull is built from a list of measured and predicted phases of these elements, in the same method. Most of those were relaxed by a learned potential and then loosely by DFT, which in a few left the potential's cell as it was.", "In our tests the cohesive energies of 22 transition metals missed by 0.4 eV per atom on average, and a compound carries its elements' errors in proportion.", "The states at the Fermi level are averaged over about 0.1 eV.", "A label such as Co1 counts that element's sites, in the structure's order.", "Our list of phases has no other structure of this formula, so none was compared.", "r²SCAN puts the magnetic metals Cr, Fe and Co too low in energy beside many of their compounds, so one that has been made can seem unstable, most of all where that element is among its competing phases. In our tests, the formation energies of CoSb, Co₂P, Zr₂Co, HfCo₂, FeGe, FeSi and Cr₃Si lay about 0.1 to 0.2 eV per atom above measured ones, but those of Pt's alloys with Cr or Fe (CrPt₃, FePt, FePt₃ and Fe₃Pt) lay about as far below.", "r²SCAN can give a metal moments that are too large, or that the real one lacks, and can choose the wrong order."], "values": {"formation_energy_eV_per_atom": -0.19, "energy_above_hull_meV_per_atom": 43, "cohesive_energy_eV_per_atom": 5.17, "band_gap_eV": 0.0, "states_at_fermi_level_per_eV_per_atom": 0.85, "unenhanced_sommerfeld_coefficient_mJ_per_K2_per_mol_of_atoms": 2.01, "density_g_per_cm3": 7.93, "volume_Å3_per_atom": 10.05, "magnetic_order": "ferromagnetic", "kind_of_order_is_decided_in_this_method": true, "net_moment_μB_per_formula_unit": 29.12, "dimensions_of_bonding": 3, "is_polar": false, "nearest_neighbours_Å": {"Co–B": 2.08, "Co–Co": 2.32, "Sc–Co": 2.49}, "neighbours": {"Sc": "16 Co (4 at 2.49 and 12 at 2.88 Å)", "Co1": "12 Co at 2.56 Å and 6 B at 2.83 Å", "Co2": "3 B at 2.10 Å, 9 Co (3 at 2.38 and 6 at 2.63 Å) and 1 Sc at 2.49 Å", "Co3": "2 B at 2.08 Å (149° apart), 10 Co (1 at 2.32, 5 at 2.56 and 4 at 2.63 Å) and 2 Sc at 2.88 Å", "B": "9 Co (4 at 2.08, 4 at 2.10 and 1 at 2.83 Å) [BCo₈ square antiprism]"}, "lowest_mixture_of_other_formulas": [{"formula": "Co", "share_of_atoms": 0.69}, {"formula": "Sc2CoB6", "space_group": "Pbam", "share_of_atoms": 0.31, "formation_energy_eV_per_atom": -0.752, "structure_is_from": "OQMD"}], "energy_above_that_mixture_meV_per_atom": 43}, "structure": {"cell": {"a": 10.526}, "sites": [["Sc", "8c", 0.25, 0.25, 0.25], ["Co", "4a", 0, 0, 0], ["Co", "32f", 0.3868, 0.3868, 0.3868], ["Co", "48h", 0, 0.1719, 0.1719], ["B", "24e", 0.2684, 0, 0]], "relaxed_in": "r²SCAN", "before_relaxation": {"source": "a calculated one from the Materials Project", "space_group": "Fm-3m", "cell": {"a": 10.558}, "sites": [["Sc", "8c", 0.25, 0.25, 0.25], ["Co", "4a", 0, 0, 0], ["Co", "32f", 0.3853, 0.3853, 0.3853], ["Co", "48h", 0, 0.1685, 0.1685], ["B", "24e", 0.275, 0, 0]]}}, "notes_on_the_results": {"notes": ["The formation energy is relative to hcp Sc (ferromagnetic in r²SCAN, unlike the real metal; the moments lower it by about 40 meV per atom), ferromagnetic fcc Co (lower in r²SCAN than its usual form) and α-rhombohedral B.", "The relaxed crystal is itself among the listed phases, one from the Materials Project, and the Materials Project or the COD lists a sample in its space group."]}, "run_times": {"relaxation_and_ground_state": ["The learned potential PET-OMat, first guess at the structure, which DFT may not use (29 atoms): 8 s on 4 vCPUs (AMD EPYC).", "r²SCAN single point, 10 runs (29 atoms): from 16 s (6×6×6 k-mesh, light settings) to 4.0 min (6×6×6 k-mesh, spin-polarised, light settings) on 4 vCPUs, summing to 11 min.", "r²SCAN relaxation, 2 runs (29 atoms, 5×5×5 k-mesh, spin-polarised): 62 s (7 steps) and 1.9 min (6 steps) on 4 vCPUs.", "r²SCAN relaxation (58 atoms, 64 k-points, spin-polarised, 6 steps): 5 s on one H100 GPU.", "r²SCAN single point, with its SCF unconverged, 3 runs (spin-polarised, light settings): from 7.8 min (29 atoms, 6×6×6 k-mesh) to 38 min (58 atoms, 108 k-points) on 4 vCPUs, summing to 55 min.", "r²SCAN single point, 2 runs (29 atoms, 6×6×6 k-mesh, spin-polarised, light settings): 36 to 67 s each on one H100 GPU.", "r²SCAN single point, 2 runs (spin-polarised, light settings): 2.3 min (29 atoms, 6×6×6 k-mesh) and 10 min (58 atoms, 108 k-points) on 32 vCPUs (AMD EPYC).", "r²SCAN single point with band energies (29 atoms, 7×7×7 k-mesh, bands at 47 k-points, spin-polarised): 77 s on 4 vCPUs (AMD EPYC 9R45).", "Together these used 11 vCPU-hours and 1.8 min of an H100."]}}